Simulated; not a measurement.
{"formula": "Sr2BN2F", "space_group": "Pnma", "property": "surface energy and band edges", "of": {"face": "(2 1 0)", "termination": "N, with F at 0.13 Å beneath it as cut"}, "method": {"name": "r²SCAN on a slab, with HSE06 for the band edges that are marked so", "program": "dft", "known_error": "In our tests on ten faces, ionisation energies were on average 0.4 eV off in HSE06 and 0.8 in r²SCAN, and up to 1.1 and 1.7 too low (MgO), and seven faces' affinities 0.3 and 0.4 eV off on average, and up to 0.9 and 1.2; the surface energy is untested."}, "notes": ["The band edges are the crystal's own, and leave out the face's states in the gap.", "The cut breaks 9.4 Sr–N (2.58 to 2.77 Å) and 3.1 Sr–F (2.48 Å) bonds per nm², for the two new faces together.", "The slab is bare and stoichiometric. A learned potential (PET-OMat) chose its cut and starting positions, from which r²SCAN relaxed it, with its middle held. A reconstruction may have been missed.", "The remaining notes are on the crystal's structure and ground state.", "The gap in r²SCAN is typically 20 to 30% too narrow, by our tests."], "caution": "Some of these results are doubtful; see the notes after them.", "structure": {"cell": {"a": 9.865, "b": 3.908, "c": 10.197}, "sites": [["Sr", "4c", 0.0262, 0.25, 0.1616], ["Sr", "4c", 0.1767, 0.25, 0.5201], ["B", "4c", 0.2289, 0.25, 0.8276], ["N", "4c", 0.1472, 0.25, 0.9337], ["N", "4c", 0.3173, 0.25, 0.7293], ["F", "4c", 0.4538, 0.25, 0.1005]], "relaxed_in": "r²SCAN", "starting_structure": "a measured one from the Crystallography Open Database", "slab": {"atoms": 144, "thickness_A": 18.4, "surface_cell": {"a": 10.2, "b": 12.59, "gamma": 90.0}}}, "values": {"surface_energy_J_per_m2": 0.59, "ionisation_energy_eV": 4.01, "electron_affinity_eV": 0.96, "ionisation_energy_hse06_eV": 4.48, "electron_affinity_hse06_eV": 0.74, "gap_at_face_eV": 2.58, "filled_surface_states_above_valence_top_eV": 0.2, "empty_surface_states_below_conduction_bottom_eV": 0.28, "tensile_surface_stress_averaged_over_directions_N_per_m": 0.1, "outer_atoms_move_out_from_slab_middle_A": {"N": -0.39}}, "ground_state": {"method": "r²SCAN", "program": "dft", "energy_above_hull_meV_per_atom": 0, "magnetic_order": "none"}, "notes_on_the_results": {"notes": ["The lowest of the face's empty states lies only 1.24 eV under the vacuum level, and so may reach well outside the face.", "The surface stress isn't converged with thickness: a thinner slab gives -0.1 N/m."]}, "run_times": {"this_property": ["The learned potential PET-OMat, first guess at the structure, which DFT may not use (24 atoms): 8 s on 4 vCPUs (AMD EPYC).", "The learned potential PET-OMat, screening and relaxations of candidate slabs, 3 runs (at most 128 atoms): from 1.9 min (1 face) to 7.8 min (14 faces) on 16 vCPUs (Intel Xeon), summing to 12 min.", "r²SCAN relaxation in a fixed cell, 6 runs (cell with vacuum): from 29 s (48 atoms, 10 k-points, 8 steps) to 92 s (144 atoms, 4 k-points, 6 steps) on 16 vCPUs (AMD EPYC), summing to 5.0 min.", "r²SCAN single point, 9 runs (cell with vacuum): from 16 s (48 atoms, 8 k-points) to 80 s (144 atoms, 4 k-points) on 16 vCPUs (AMD EPYC), summing to 5.7 min.", "r²SCAN single point, 3 runs (24 atoms): from 14 s (36 k-points) to 16 s (32 k-points) on 4 vCPUs (AMD EPYC), summing to 45 s.", "r²SCAN single point with band energies, 3 runs (cell with vacuum): from 63 s (72 atoms, 12 k-points, bands at 21 k-points) to 2.8 min (144 atoms, 4 k-points, bands at 12 k-points) on 16 vCPUs (AMD EPYC), summing to 5.0 min.", "r²SCAN single point with band energies, 2 runs (24 atoms, bands at 1 k-point): 13 s (12 k-points) and 23 s (24 k-points) on 4 vCPUs.", "HSE06 single point (24 atoms, 12 k-points): 19 s on 16 vCPUs (AMD EPYC).", "HSE06 single point, 3 runs (cell with vacuum): from 11 min (48 atoms, 8 k-points) to 41 min (96 atoms, 2 k-points) on 16 vCPUs (AMD EPYC), summing to 65 min.", "Together these used 25 vCPU-hours.", "These runs were for 3 cuts of its faces together."]}}